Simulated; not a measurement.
{"formula": "La2IrPt3Sn4", "space_group": "P-4m2", "property": "Mössbauer parameters", "of": {"nucleus": "193Ir"}, "method": {"name": "r²SCAN", "program": "dft", "known_error": "These runs use's own PAW data, which differ from the ground state's."}, "notes": ["Spin–orbit coupling is left out, which can move the gradients at and beside Ir, Pt and Sn. In our tests it moved some heavy elements' by next to nothing, and Bi's in Bi₂Se₃ by over half."], "values": {"sites": {"Ir": {"isomer_shift_mm_per_s": -0.55, "quadrupole_splitting_mm_per_s": -1.83, "Vzz_1e21_V_per_m2": -11.9, "asymmetry": 0, "Vzz_axis": "along c"}}}, "structure": {"cell": {"a": 4.571, "c": 10.77}, "sites": [["La", "2g", 0, 0.5, 0.244], ["Ir", "1a", 0, 0, 0], ["Pt", "1b", 0.5, 0.5, 0], ["Pt", "2g", 0, 0.5, 0.6303], ["Sn", "1c", 0.5, 0.5, 0.5], ["Sn", "1d", 0, 0, 0.5], ["Sn", "2g", 0, 0.5, 0.8732]], "relaxed_in": "r²SCAN", "starting_structure": "a calculated one from the Alexandria database"}, "ground_state": {"method": "r²SCAN", "program": "dft", "energy_above_hull_meV_per_atom": 29, "magnetic_order": "none"}, "notes_on_the_results": {"notes": ["The parameters are for atoms at rest. Velocities are for the γ ray of 73 keV. The splitting has the sign of eQVzz, for the ground level's tabulated quadrupole moment Q of +751 mb (Stone, IAEA, INDC(NDS)-0833, 2021).", "By Löwdin's projections in the DFT code, Ir's d orbitals hold 8.20 electrons, and dxy + dx²−y² − (dxz + dyz)/2 − dz² is −0.12, with z along the axis of Vzz. These counts move charge from anions to cations, so they compare only between sites with like neighbours, and to about 0.03 electron. A positive imbalance makes Vzz more positive, but uneven p orbitals, which aren't counted, often outweigh it.", "The isomer shift is against Ir metal, from the density at the nucleus by a straight line that is fitted to the measured shifts of 7 sites. So few sites make the known error itself unsure, and five of them are complex ions, which we calculated in salts of our own choice."]}, "run_times": {"this_property": ["r²SCAN single point with electric field gradients (10 atoms, 1,690 k-points): 1.8 min on 4 vCPUs (Intel Xeon).", "r²SCAN single point with electric field gradients on a coarser k-mesh as a check (10 atoms, 784 k-points): 2.1 min on 4 vCPUs (Intel Xeon).", "r²SCAN single point (10 atoms, 384 k-points): 46 s on 4 vCPUs (AMD EPYC).", "Together these used 18 vCPU-minutes."]}}